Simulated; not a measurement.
{"material": "amorphous SiO₂/largely crystalline HfO₂ with an oxide layer of 50% Ga and 50% Sr", "family": "dipole layers between amorphous silica and largely crystalline hafnia", "design": {"dopant": "Sr", "codopant": "Ga", "share": 50}, "added_cations_1e14_per_cm2": {"Ga": 3.63, "Sr": 3.63}, "method": "Learned potentials made this structure. NEP89 quenched the two films, and PET-MAD relaxed them, and then, with every mass set to 25 u, melted the middle of the stack at 5000 K, held it at 3200 K for 4.5 ps, cooled it to 1400 K in 9 ps and then to 100 K, and relaxed it. r²SCAN at 500 eV (PAW, Γ point, dipole correction) then relaxed it for up to 12 steps, towards 0.12 eV/Å. Atoms tagged 0 stayed where the potentials put them, and those tagged 2 moved as one body. The undoped stacks' and crystalline oxides' values were calculated beforehand in the DFT code, with the same PAW files. A threshold shift is the vacuum step of a blank, which is the same stack with a layer of HfO₂, less this stack's.", "check_against_measurements": "This method missed its check: for six elements, differences between mean shifts were 0.32 V off, where 0.25 was allowed and predicting no change gives 0.44. That supports a large change's direction, and not its size. The other quantities are unchecked. No measured shift was compared for Ga. Measured with Sr alone, in other stacks: the most negative of five caps of unknown dose (Kirsch et al., Applied Physics Letters, 2008), whose shifts were 0.25 to 0.6 V in size (Sivasubramani et al., VLSI Symposium 2007).", "limits": "There is no silicon channel, gate metal or fixed charge, and the layer was put at the interface by hand. The potentials have no explicit long-range electrostatics. PET-MAD's energies favour large dipoles more than r²SCAN's do, so it probably exaggerates differences between layers. The slab's free faces can set its gap. The melt's height is fixed by an assumed volume for each oxide, which the added thickness mostly repeats.", "note": "This is one small glass. Its step scatters from glass to glass by 0.6 to 1.2 V, depending on the layer, so only the mean of many is a prediction. A state's shares are as the DFT code divides it among the atoms, and another division would give other shares.", "zero_of_the_shifts": "The blank only adds HfO₂ to HfO₂, which should shift nothing, yet its vacuum step lies 0.26 ± 0.05 V from that of the stack with no layer, for an unknown cause. So the zero of these shifts is unsure by about that much, and those from the blank were mostly more negative than the measured ones.", "threshold_shift_of_all_cells_V": {"mean": -0.615, "standard_error": 0.08, "cells": 128, "mean_from_the_stack_with_no_layer": -0.35}, "r2SCAN": {"vacuum_step_hafnia_less_silica_eV": -0.321, "slab_gap_eV": 3.895, "highest_filled_state_shares": {"O": 0.94, "Si": 0.0, "Hf": 0.02, "Ga": 0.01, "Sr": 0.02}, "lowest_empty_state_shares": {"O": 0.66, "Si": 0.12, "Hf": 0.05, "Ga": 0.08, "Sr": 0.09}, "threshold_shift_V": -1.272, "largest_force_left_eV_per_angstrom": 0.081, "dopants": {"Ga": {"effective_coordination_number": 4.06, "oxygen_bond_angstrom": 1.874, "share_of_its_oxygens_on_Si": 0.06, "share_of_its_oxygens_on_Hf": 0.88}, "Sr": {"effective_coordination_number": 4.86, "oxygen_bond_angstrom": 2.545, "share_of_its_oxygens_on_Si": 0.12, "share_of_its_oxygens_on_Hf": 0.81}}, "Si_O_Si_bridges": 47, "oxygens_on_one_Si": 2, "O_O_bonds": 0}, "structure_from_the_learned_potentials": {"cell_angstrom": [10.5, 10.5, 29.0], "elements": "O O O Si O O Si O O Si Si Si O O Si Si O Si O Si O Si Si Si O O Si O Si O O O Si Si O O Si O O Si O O Si O O O O O O O O O O Si O Si Si O O Si O O O O O O O O Si O O O O O O O Hf Hf Hf Hf Hf Hf O Hf O Hf O O O O Hf O Hf O O O Hf O O Hf O O O O O O Hf Hf O O O O Hf Hf O O O O O O O O O O Hf O O O O O Hf Hf Hf Hf O Hf O Hf O O O O O Hf Ga O O Ga O O Sr Sr O Ga Ga O O O O O Sr Sr", "tags": "100100001000001110111101111100100010100001000010111100110001100001110101211222212111111212221122221122111111212121212111212221212211222212121221111111111111111111", "positions_angstrom": [[1.249, 10.192, 12.684], [1.394, 6.51, 7.512], [8.62, 4.161, 5.255], [0.582, 6.518, 11.118], [8.257, 10.079, 8.794], [5.277, 7.773, 5.727], [3.845, 8.242, 6.294], [9.301, 0.424, 6.693], [4.912, 8.331, 10.228], [4.896, 7.31, 9.005], [1.675, 0.043, 8.88], [8.517, 4.153, 8.383], [9.757, 8.275, 7.426], [2.667, 0.768, 7.843], [8.187, 10.337, 10.425], [7.068, 2.47, 11.171], [5.694, 2.186, 12.053], [6.628, 7.547, 6.58], [4.351, 5.925, 9.684], [2.594, 0.167, 11.913], [4.067, 2.015, 9.979], [6.072, 6.795, 12.805], [4.367, 3.67, 6.298], [5.38, 9.231, 11.463], [9.413, 9.585, 11.215], [9.922, 5.488, 11.66], [8.36, 5.145, 11.311], [0.628, 7.747, 12.162], [2.022, 5.938, 6.13], [6.277, 7.185, 8.147], [7.323, 6.259, 11.901], [3.202, 4.806, 6.163], [3.911, 0.792, 6.833], [8.727, 9.536, 7.344], [6.494, 2.713, 9.651], [3.847, 7.892, 7.898], [10.419, 9.19, 12.49], [3.892, 2.138, 5.875], [4.679, 3.568, 7.887], [0.535, 7.675, 8.233], [0.061, 2.708, 6.424], [7.816, 3.726, 11.86], [7.195, 4.681, 5.925], [7.486, 8.92, 6.513], [1.434, 8.998, 8.476], [0.747, 5.16, 5.413], [9.655, 9.03, 13.863], [3.81, 9.864, 6.052], [0.12, 7.042, 9.667], [8.238, 1.36, 11.019], [6.022, 8.422, 12.711], [3.025, 1.686, 12.355], [7.202, 4.192, 7.463], [10.064, 4.243, 6.074], [6.189, 6.54, 14.373], [3.696, 5.59, 11.143], [5.148, 2.332, 8.815], [7.341, 6.294, 5.864], [0.371, 0.977, 8.679], [4.161, 2.489, 11.519], [2.197, 0.068, 10.371], [2.702, 7.331, 5.54], [9.688, 4.899, 7.526], [8.979, 2.593, 8.499], [5.714, 4.137, 5.447], [2.1, 5.921, 11.133], [3.828, 4.047, 11.572], [8.277, 5.019, 9.708], [9.943, 1.676, 7.548], [4.035, 9.9, 12.082], [5.21, 1.019, 7.829], [6.638, 10.038, 10.865], [9.984, 0.826, 23.745], [10.048, 4.377, 20.17], [8.215, 9.774, 18.179], [1.235, 3.219, 21.729], [2.987, 4.636, 22.21], [1.234, 1.974, 23.317], [8.24, 7.218, 23.32], [8.143, 8.353, 19.629], [6.486, 4.637, 22.21], [8.328, 3.076, 19.553], [6.51, 7.097, 19.669], [6.342, 0.243, 18.193], [4.559, 6.716, 17.868], [8.746, 3.517, 16.136], [4.776, 4.242, 18.208], [8.246, 8.468, 21.738], [7.623, 2.492, 14.991], [1.236, 5.747, 21.93], [9.987, 9.882, 22.223], [1.238, 8.468, 21.737], [3.008, 0.44, 18.49], [9.778, 7.132, 19.482], [9.99, 8.515, 23.7], [2.986, 8.517, 23.693], [8.236, 1.971, 23.315], [2.984, 3.269, 23.685], [6.401, 9.601, 20.051], [6.36, 5.588, 18.21], [9.985, 3.267, 23.69], [4.735, 0.498, 21.926], [8.558, 4.665, 18.132], [2.918, 4.083, 16.451], [2.674, 1.051, 16.21], [4.609, 9.491, 18.114], [4.637, 8.102, 19.602], [1.203, 2.942, 19.719], [4.738, 5.751, 21.922], [6.565, 4.361, 20.023], [6.483, 3.268, 23.681], [2.921, 4.361, 19.999], [2.984, 9.885, 22.219], [2.917, 5.351, 18.174], [2.991, 6.074, 23.739], [6.652, 1.847, 19.569], [8.238, 0.495, 21.931], [7.211, 7.173, 17.086], [1.03, 4.198, 18.15], [3.026, 1.83, 19.944], [2.985, 0.828, 23.741], [6.234, 0.061, 16.241], [1.234, 0.496, 21.932], [4.733, 3.224, 21.727], [6.485, 9.886, 22.219], [6.668, 4.582, 16.408], [6.487, 6.074, 23.738], [1.157, 6.675, 17.862], [8.242, 3.219, 21.729], [8.238, 5.748, 21.927], [9.976, 0.415, 18.313], [4.85, 2.909, 19.653], [4.734, 1.974, 23.311], [4.739, 7.221, 23.317], [9.986, 6.072, 23.743], [9.987, 4.634, 22.215], [8.596, 1.977, 17.712], [1.238, 7.219, 23.321], [1.402, 9.573, 18.079], [6.488, 8.516, 23.69], [2.987, 9.589, 20.096], [4.737, 8.473, 21.735], [6.483, 0.828, 23.739], [1.205, 8.153, 19.506], [7.462, 6.107, 15.619], [4.696, 1.566, 18.056], [10.031, 9.601, 20.02], [1.552, 10.083, 15.995], [2.373, 8.621, 15.396], [2.896, 7.043, 19.74], [5.141, 2.735, 15.867], [4.845, 8.432, 15.876], [1.25, 1.626, 18.132], [1.647, 2.746, 16.487], [10.203, 5.518, 18.62], [9.131, 5.472, 15.336], [4.599, 6.332, 12.272], [0.061, 2.916, 15.674], [10.293, 10.438, 16.323], [9.938, 1.829, 19.895], [0.399, 7.201, 15.293], [8.303, 0.23, 15.041]]}, "structure_after_r2SCAN": {"cell_angstrom": [10.5, 10.5, 29.0], "elements": "O O O Si O O Si O O Si Si Si O O Si Si O Si O Si O Si Si Si O O Si O Si O O O Si Si O O Si O O Si O O Si O O O O O O O O O O Si O Si Si O O Si O O O O O O O O Si O O O O O O O Hf Hf Hf Hf Hf Hf O Hf O Hf O O O O Hf O Hf O O O Hf O O Hf O O O O O O Hf Hf O O O O Hf Hf O O O O O O O O O O Hf O O O O O Hf Hf Hf Hf O Hf O Hf O O O O O Hf Ga O O Ga O O Sr Sr O Ga Ga O O O O O Sr Sr", "tags": "100100001000001110111101111100100010100001000010111100110001100001110101211222212111111212221122221122111111212121212111212221212211222212121221111111111111111111", "positions_angstrom": [[1.253, 10.2, 12.689], [1.394, 6.51, 7.512], [8.62, 4.161, 5.255], [0.583, 6.506, 11.096], [8.257, 10.079, 8.794], [5.277, 7.773, 5.727], [3.845, 8.242, 6.294], [9.301, 0.424, 6.693], [4.925, 8.344, 10.212], [4.896, 7.31, 9.005], [1.675, 0.043, 8.88], [8.517, 4.153, 8.383], [9.757, 8.275, 7.426], [2.667, 0.768, 7.843], [8.206, 10.331, 10.428], [7.073, 2.464, 11.165], [5.701, 2.161, 12.039], [6.628, 7.547, 6.58], [4.342, 5.93, 9.673], [2.595, 0.169, 11.914], [4.066, 2.011, 9.969], [6.045, 6.772, 12.779], [4.367, 3.67, 6.298], [5.388, 9.225, 11.464], [9.451, 9.593, 11.187], [9.893, 5.528, 11.668], [8.345, 5.155, 11.303], [0.716, 7.776, 12.068], [2.022, 5.938, 6.13], [6.277, 7.185, 8.147], [7.273, 6.264, 11.828], [3.202, 4.806, 6.163], [3.911, 0.792, 6.833], [8.727, 9.536, 7.344], [6.497, 2.711, 9.643], [3.847, 7.892, 7.898], [10.452, 9.168, 12.461], [3.892, 2.138, 5.875], [4.679, 3.568, 7.887], [0.535, 7.675, 8.233], [0.061, 2.708, 6.424], [7.811, 3.73, 11.844], [7.195, 4.681, 5.925], [7.486, 8.92, 6.513], [1.434, 8.998, 8.476], [0.747, 5.16, 5.413], [9.66, 8.922, 13.801], [3.81, 9.864, 6.052], [0.109, 7.01, 9.64], [8.244, 1.359, 11.003], [5.999, 8.4, 12.716], [3.027, 1.689, 12.345], [7.202, 4.192, 7.463], [10.064, 4.243, 6.074], [6.205, 6.451, 14.325], [3.681, 5.576, 11.127], [5.148, 2.332, 8.815], [7.341, 6.294, 5.864], [0.371, 0.977, 8.679], [4.171, 2.477, 11.512], [2.193, 0.07, 10.369], [2.702, 7.331, 5.54], [9.688, 4.899, 7.526], [8.979, 2.593, 8.499], [5.714, 4.137, 5.447], [2.078, 5.851, 11.101], [3.871, 4.041, 11.552], [8.281, 5.02, 9.698], [9.943, 1.676, 7.548], [4.044, 9.912, 12.058], [5.21, 1.019, 7.829], [6.669, 10.013, 10.89], [10.021, 0.685, 23.68], [10.084, 4.252, 20.101], [8.252, 9.653, 18.114], [1.272, 3.078, 21.665], [3.025, 4.496, 22.146], [1.272, 1.833, 23.252], [8.278, 7.078, 23.256], [8.18, 8.229, 19.57], [6.524, 4.497, 22.145], [8.365, 2.952, 19.487], [6.556, 6.973, 19.596], [6.376, 0.119, 18.149], [4.597, 6.598, 17.81], [8.794, 3.391, 16.055], [4.815, 4.122, 18.147], [8.283, 8.327, 21.673], [7.674, 2.378, 14.901], [1.274, 5.606, 21.865], [10.025, 9.742, 22.158], [1.276, 8.328, 21.672], [3.051, 0.312, 18.436], [9.799, 7.003, 19.404], [10.028, 8.374, 23.635], [3.023, 8.376, 23.628], [8.273, 1.831, 23.25], [3.022, 3.128, 23.621], [6.44, 9.472, 19.987], [6.393, 5.466, 18.147], [10.022, 3.127, 23.626], [4.773, 0.358, 21.862], [8.6, 4.539, 18.057], [2.961, 3.958, 16.393], [2.73, 0.932, 16.153], [4.652, 9.363, 18.06], [4.669, 7.97, 19.546], [1.242, 2.809, 19.659], [4.775, 5.61, 21.857], [6.607, 4.232, 19.952], [6.521, 3.127, 23.616], [2.959, 4.224, 19.928], [3.022, 9.744, 22.155], [2.962, 5.224, 18.117], [3.028, 5.933, 23.674], [6.695, 1.724, 19.502], [8.276, 0.354, 21.866], [7.238, 7.053, 17.011], [1.068, 4.065, 18.088], [3.058, 1.697, 19.882], [3.023, 0.688, 23.677], [6.247, -0.033, 16.192], [1.271, 0.356, 21.868], [4.771, 3.084, 21.662], [6.523, 9.745, 22.154], [6.701, 4.46, 16.341], [6.525, 5.934, 23.673], [1.181, 6.55, 17.8], [8.279, 3.078, 21.664], [8.276, 5.607, 21.862], [10.003, 0.293, 18.248], [4.885, 2.788, 19.592], [4.772, 1.834, 23.246], [4.776, 7.08, 23.252], [10.024, 5.932, 23.678], [10.025, 4.493, 22.15], [8.63, 1.859, 17.637], [1.275, 7.079, 23.257], [1.461, 9.431, 18.002], [6.526, 8.376, 23.626], [3.026, 9.452, 20.03], [4.774, 8.332, 21.67], [6.521, 0.687, 23.675], [1.24, 8.027, 19.442], [7.488, 5.976, 15.558], [4.734, 1.442, 18.01], [10.078, 9.471, 19.946], [1.6, 9.974, 15.943], [2.388, 8.511, 15.307], [2.926, 6.909, 19.665], [5.184, 2.582, 15.82], [4.857, 8.311, 15.844], [1.288, 1.494, 18.068], [1.686, 2.628, 16.435], [10.243, 5.388, 18.553], [9.152, 5.347, 15.246], [4.555, 6.348, 12.256], [0.106, 2.777, 15.607], [10.335, 10.3, 16.264], [9.969, 1.701, 19.822], [0.384, 7.134, 15.307], [8.325, 0.11, 15.01]]}, "run_times": ["melt and quench of 2 cells with the learned potential PET-MAD, 64 runs (162 atoms): 2,303 to 5,479 s each on 4 vCPUs (AMD EPYC, Intel Xeon).", "r²SCAN relaxation, 128 runs (162 atoms): 106 to 926 s each on 16 vCPUs (AMD EPYC, Intel Xeon).", "HSE06 single point, 4 runs (162 atoms): 407 to 569 s each on 16 vCPUs (AMD EPYC)."]}